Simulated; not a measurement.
{"formula": "Cu3Au2Zn8", "space_group": "Cmmm", "property": "orbital make-up of the electronic states", "method": {"name": "r²SCAN, with Löwdin's projections of the states", "program": "our DFT code", "known_error": "In our tests on 61 crystals, our DFT code and VASP agreed within 0.05 eV on a centre and 1 point on a share nine times in ten, but another choice of orbitals often changes a share by 10 to 60% of itself, and typically moves a centre by 0.1 eV, or by 0.3 for an early metal's d and 0.7 for a metal's p."}, "notes": ["Our DFT code projects the states on free atoms' orbitals, made orthogonal by Löwdin's method, and our own script averages over energy, so counts and shares are approximate.", "A shell's centre is the mean energy of the middle 80% of its filled states, over all its element's atoms, and its marks are the means around their 10% and 90% points. Its count includes its share of the bonds, so a formally empty shell has one too.", "In our tests against measurement (in arXiv:1505.05245 and arXiv:2007.11150), r²SCAN put the d states of Zn and Cd 1.6 to 3.2 eV too high.", "Energies are from the Fermi level, and states are counted down to −12 eV, or −17 for Zn 3d. A shell may have gaps between its marks, so its centre is a mean and needn't be a level. Weight in a distant band can pull a mark far out, and the centre too.", "Densities of states are of both spins, and are converged to about 5%, except beside narrow peaks and in dips. Those at the Fermi level are averaged over about 0.1 eV, so beside a steep edge they take in its tail.", "These states are calculated without spin–orbit coupling, which would split Au 5d."], "caution": "Some of these results are doubtful; see the notes after them.", "structure": {"cell": {"a": 7.948, "b": 13.612, "c": 3.739}, "sites": [["Cu", "2a", 0, 0, 0], ["Cu", "4h", 0.2296, 0, 0.5], ["Au", "4i", 0, 0.2602, 0], ["Zn", "4j", 0, 0.1283, 0.5], ["Zn", "4j", 0, 0.4016, 0.5], ["Zn", "8p", 0.2514, 0.3776, 0]], "relaxed_in": "r²SCAN", "starting_structure": "a calculated one from the Alexandria database"}, "values": {"filled_shells": {"Cu 3d": {"electrons_per_atom": 9.8, "centre_eV": -3.43, "lower_mark_eV": -4.6, "upper_mark_eV": -2.6}, "Au 5d": {"electrons_per_atom": 9.8, "centre_eV": -5.0, "lower_mark_eV": -7.0, "upper_mark_eV": -4.0}, "Zn 3d": {"electrons_per_atom": 10.0, "centre_eV": -7.53, "lower_mark_eV": -8.0, "upper_mark_eV": -6.8}}, "states_at_the_fermi_level_per_eV_per_atom": 0.29, "mean_states_per_eV_per_atom_in_ranges_from_the_fermi_level": {"−1.5 to 0 eV": 0.31, "−0.3 to 0 eV": 0.3, "0 to 0.3 eV": 0.28, "0 to 1.5 eV": 0.27}, "shares_at_the_fermi_level_percent": {"Cu 3d": 5, "Au 5d": 3, "Zn 3d": 1, "the rest": 91}, "states_at_the_fermi_level_per_eV_per_atom_of_its_element": {"Cu 3d": 0.067, "Au 5d": 0.05, "Zn 3d": 0.006}}, "ground_state": {"method": "r²SCAN", "program": "our DFT code", "energy_above_hull_meV_per_atom": 80, "magnetic_order": "none"}, "notes_on_the_results": {"notes": ["Within 1.5 eV of the Fermi level the density of states, per eV and atom and averaged over about 0.1 eV, is highest (0.34) at −0.50 eV. Within 1.5 eV of the Fermi level it is lowest (0.25) at the upper end of that range.", "The rest of the states lies in shells that aren't named, such as most elements' outer s, or in no orbital, as between the atoms. At the Fermi level it is so large that the named shells are a poor description. Most metals' empty p shells aren't projected on, so their neighbours' counts and shares take in part of that weight."]}, "run_times": {"this_property": ["Our DFT code, r²SCAN single point with density of states (13 atoms, 250 k-points, 1,800-point k-mesh for the density of states): 24 s on 16 vCPUs (AMD EPYC)."]}}